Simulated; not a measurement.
{"formula": "NiAlIrO6", "space_group": "P-31c", "property": "plasma frequency and Fermi velocity", "method": {"name": "r²SCAN+U (U = 2.4 eV on Ni)", "program": "The DFT code and BoltzTraP2 26.3.1", "known_error": "In our tests on 28 metals, its plasma frequencies missed the measured ones by 13% in the median and were mostly too high, most of all in the magnets Fe and FeSn, at 1.7 and 2.6 times the measured."}, "notes": ["BoltzTraP2 interpolated the bands from 140 irreducible k-points. The sums over the Fermi surface are at 300 K, without spin–orbit coupling. The plasma frequency is Drude's, unscreened. All electrons are taken to have one mean free path λ, which isn't calculated. Correlations that make electrons heavier are left out.", "These figures depend on the U, and this method can leave a real Mott insulator metallic.", "These are the figures of the magnetic order that is given, and can change much with that order.", "The remaining notes are on the crystal's structure and ground state.", "The magnetic orders were compared without spin–orbit coupling, which is strong on Ir, and can change which is lowest.", "r²SCAN+U can choose the wrong magnetic order, or give one to a crystal that really has none."], "caution": "The crystal's structure or ground state is in some doubt; see the notes after the results.", "structure": {"cell": {"a": 4.904, "c": 8.55}, "sites": [["Ni", "2b", 0, 0, 0], ["Al", "2c", "1/3", "2/3", 0.25], ["Ir", "2d", "2/3", "1/3", 0.25], ["O", "12i", 0.0032, 0.3526, 0.1307]], "relaxed_in": "r²SCAN+U (U = 2.4 eV on Ni)", "starting_structure": "a calculated one from the Alexandria database"}, "values": {"plasma_frequency_eV": 1.66, "rms_fermi_velocity_1e5_m_per_s": 1.86, "resistivity_times_mean_free_path_1e-16_ohm_m2": 34.7, "lowest_plasma_frequency_eV": 1.52, "highest_plasma_frequency_eV": 1.91, "resistivity_times_mean_free_path_along_best_axis_1e-16_ohm_m2": 27.2, "resistivity_times_mean_free_path_along_worst_axis_1e-16_ohm_m2": 40.3, "spin_polarisation_of_current_percent": 81}, "ground_state": {"method": "r²SCAN+U", "program": "dft", "energy_above_hull_meV_per_atom": 114, "magnetic_order": "ferrimagnetic"}, "notes_on_the_results": {"notes": ["The plasma frequency is 1.52 eV in the ab plane and 1.91 along c, with a root mean square of 1.66.", "The resistivity times λ is 40.3 × 10⁻¹⁶ Ω m² in the ab plane and 27.2 along c, with a harmonic mean of 34.7.", "The mean plasma frequency is 0.51 eV for the spin of the positive moments and 1.58 eV for the spin of the negative moments, which add in squares. In these sums the two spins have 0.02 and 0.28 states per eV and atom, with root-mean-square velocities of 2.02 and 1.85 × 10⁵ m/s. With one relaxation time, the current's spin polarisation is 81%, in favour of the spin of the negative moments.", "The remaining notes are on the crystal's structure and ground state.", "The crystal comes out as a metal with its U, which suits insulators: a U favours moments, and an order of charges or orbitals that would open a gap can be missed."]}, "run_times": {"this_property": ["r²SCAN+U single point with band energies, 3 runs (18 atoms, 600 k-points, spin-polarised): from 25 s (bands at 72 k-points) to 37 s (bands at 320 k-points) on 16 vCPUs (AMD EPYC), summing to 91 s.", "BoltzTraP2, band interpolation and Boltzmann transport, 2 runs (18 atoms, 9 bands): 4 s (72 irreducible k-points) and 4 s (140 irreducible k-points) on 4 vCPUs (AMD EPYC).", "Together these used 25 vCPU-minutes."]}}